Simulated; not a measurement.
{"formula": "Sr2In2O5", "space_group": "C2/m", "property": "band gap", "method": {"name": "HSE06, without phonons or spin–orbit coupling, but for the values that name the coupling", "program": "dft", "known_error": "In our tests on 31 oxides and halides of Zn, Cd, Ga, In, Ge, Sn or Sb, HSE06's gap was nearly always narrower than the measured one, by 0.55 eV on average."}, "notes": ["Coordinates of k are in the reciprocal axes of the conventional cell."], "caution": "The crystal's structure or ground state is in some doubt; see the notes after the results.", "values": {"band_gap_eV": 3.03, "gap_type": "indirect", "valence_top_at": "zone-boundary point k = (0.5, 0.5, −0.5)", "conduction_bottom_at": "Γ", "least_direct_gap_eV": 3.43, "least_direct_gap_at": "Γ", "band_gap_with_spin_orbit_eV": 3.03}, "structure": {"cell": {"a": 11.621, "b": 4.124, "c": 6.694, "beta": 123.84}, "sites": [["Sr", "4i", 0.3756, 0, 0.7252], ["In", "4i", 0.1117, 0, 0.8079], ["O", "2a", 0, 0, 0], ["O", "4i", 0.122, 0, 0.4998], ["O", "4i", 0.3497, 0, 0.0836]], "relaxed_in": "r²SCAN", "starting_structure": "a calculated one from the Alexandria database"}, "ground_state": {"method": "r²SCAN", "program": "dft", "energy_above_hull_meV_per_atom": 87, "band_gap_eV": 2.22, "magnetic_order": "none"}, "notes_on_the_results": {"notes": ["Spin–orbit coupling doesn't change the gap in r²SCAN on this structure, and so is taken not to change HSE06's.", "The remaining notes are on the crystal's structure and ground state.", "Another structure of this formula, a measured one (COD 2002271) in space group Ima2, lies 41 meV per atom below the crystal."]}, "run_times": {"this_property": ["HSE06 single point with band energies (9 atoms, 72 k-points, bands at 5 k-points): 16 s on 16 vCPUs (AMD EPYC).", "r²SCAN+SOC single point with band energies (9 atoms, 72 k-points, with a search for the band edges over many further k-points): 10 s on 16 vCPUs (AMD EPYC).", "Together these used 6.9 vCPU-minutes.", "Of these, the runs added for a study of the band edges with spin–orbit coupling (methods run: r²SCAN+SOC) used 2.7 vCPU-minutes.", "A calculation may also rest on runs that weren't added for it."]}}